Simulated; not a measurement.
{"material": "amorphous SiO₂/largely crystalline HfO₂ with an oxide layer of 50% Bi and 50% Rb", "family": "dipole layers between amorphous silica and largely crystalline hafnia", "design": {"dopant": "Rb", "codopant": "Bi", "share": 50}, "added_cations_1e14_per_cm2": {"Bi": 3.63, "Rb": 3.63}, "method": "Learned potentials made this structure. NEP89 quenched the two films, and PET-MAD relaxed them, and then, with every mass set to 25 u, melted the middle of the stack at 5000 K, held it at 3200 K for 4.5 ps, cooled it to 1400 K in 9 ps and then to 100 K, and relaxed it. r²SCAN at 500 eV (PAW, Γ point, dipole correction) then relaxed it for up to 12 steps, towards 0.12 eV/Å. Atoms tagged 0 stayed where the potentials put them, and those tagged 2 moved as one body. The undoped stacks' and crystalline oxides' values were calculated beforehand in the DFT code, with the same PAW files. A threshold shift is the vacuum step of a blank, which is the same stack with a layer of HfO₂, less this stack's.", "check_against_measurements": "This method missed its check: for six elements, differences between mean shifts were 0.32 V off, where 0.25 was allowed and predicting no change gives 0.44. That supports a large change's direction, and not its size. The other quantities are unchecked. No measured shift was compared for Bi. No measured shift was compared for Rb.", "limits": "There is no silicon channel, gate metal or fixed charge, and the layer was put at the interface by hand. The potentials have no explicit long-range electrostatics. PET-MAD's energies favour large dipoles more than r²SCAN's do, so it probably exaggerates differences between layers. The slab's free faces can set its gap. The melt's height is fixed by an assumed volume for each oxide, which the added thickness mostly repeats.", "note": "This is one small glass. Its step scatters from glass to glass by 0.6 to 1.2 V, depending on the layer, so only the mean of many is a prediction. A state's shares are as the DFT code divides it among the atoms, and another division would give other shares.", "zero_of_the_shifts": "The blank only adds HfO₂ to HfO₂, which should shift nothing, yet its vacuum step lies 0.26 ± 0.05 V from that of the stack with no layer, for an unknown cause. So the zero of these shifts is unsure by about that much, and those from the blank were mostly more negative than the measured ones.", "threshold_shift_of_all_cells_V": {"mean": -1.422, "standard_error": 0.084, "cells": 125, "mean_from_the_stack_with_no_layer": -1.171}, "r2SCAN": {"vacuum_step_hafnia_less_silica_eV": 1.029, "slab_gap_eV": 3.103, "highest_filled_state_shares": {"Si": 0.0, "O": 0.94, "Hf": 0.04, "Bi": 0.01, "Rb": 0.0}, "lowest_empty_state_shares": {"Si": 0.03, "O": 0.43, "Hf": 0.02, "Bi": 0.49, "Rb": 0.03}, "threshold_shift_V": -3.121, "largest_force_left_eV_per_angstrom": 0.085, "dopants": {"Bi": {"effective_coordination_number": 3.79, "oxygen_bond_angstrom": 2.148, "share_of_its_oxygens_on_Si": 0.2, "share_of_its_oxygens_on_Hf": 0.73}, "Rb": {"effective_coordination_number": 4.96, "oxygen_bond_angstrom": 2.926, "share_of_its_oxygens_on_Si": 0.53, "share_of_its_oxygens_on_Hf": 0.42}}, "Si_O_Si_bridges": 46, "oxygens_on_one_Si": 4, "O_O_bonds": 0}, "structure_from_the_learned_potentials": {"cell_angstrom": [10.5, 10.5, 30.0], "elements": "Si O Si Si Si O O O O Si O O Si O O O O O Si O O Si O O Si Si O Si O Si O O O O Si O O Si O Si O O O Si Si O Si Si Si O Si O O O Si O O O O O O O O Si O O O O O Si O O O Hf Hf Hf Hf Hf Hf O Hf O Hf O O O O O Hf Hf O O O O Hf O O O Hf O O O O O Hf O O O O Hf Hf Hf Hf O O O O O O O O Hf O Hf O O O Hf O O O O Hf O O O O Hf O Hf O O Hf O O Bi Bi O Rb Bi O Rb Rb O O Rb O Bi O O", "tags": "1111011000111011111000110010011000100100011110010011110001100100001101111212212111112121222112222111121212112122121122111121122111221122222212221111111111111111", "positions_angstrom": [[8.668, 8.772, 12.159], [9.432, 7.937, 13.274], [6.003, 7.698, 11.701], [2.329, 7.366, 9.692], [8.864, 7.868, 6.586], [10.262, 2.163, 12.102], [1.714, 6.202, 10.646], [5.533, 2.681, 6.923], [7.373, 4.471, 6.283], [2.384, 2.802, 9.139], [2.68, 9.509, 13.013], [9.31, 4.022, 10.602], [5.1, 4.947, 11.941], [10.433, 10.126, 8.814], [4.451, 10.196, 10.83], [8.811, 1.24, 10.044], [8.883, 8.21, 10.636], [3.27, 1.75, 9.96], [7.863, 7.468, 9.602], [9.747, 3.645, 5.634], [7.304, 3.575, 8.728], [9.928, 2.061, 6.015], [6.111, 6.183, 12.341], [7.052, 8.649, 12.478], [4.35, 5.27, 9.043], [6.373, 3.944, 7.434], [2.41, 8.701, 10.576], [0.784, 9.171, 7.802], [3.167, 4.187, 8.924], [2.025, 5.718, 12.164], [0.92, 4.485, 12.311], [6.188, 0.344, 5.905], [8.029, 0.079, 7.75], [1.421, 7.861, 8.488], [0.188, 3.476, 11.245], [2.064, 2.247, 7.676], [4.922, 0.519, 8.257], [6.034, 2.033, 12.219], [10.311, 8.581, 6.665], [8.949, 4.845, 6.416], [3.718, 6.763, 9.123], [1.805, 6.912, 13.211], [3.647, 7.899, 14.888], [8.523, 4.518, 9.269], [4.665, 0.938, 9.831], [1.906, 10.106, 7.119], [2.13, 1.106, 6.542], [8.942, 1.284, 11.656], [5.07, 1.144, 6.757], [5.334, 5.141, 7.775], [2.328, 8.234, 14.069], [4.466, 7.98, 12.022], [5.803, 1.803, 10.593], [7.931, 5.889, 9.848], [7.746, 10.481, 6.144], [3.649, 1.097, 5.959], [9.071, 6.394, 5.911], [5.194, 4.904, 10.347], [7.687, 1.99, 12.368], [9.815, 1.931, 7.644], [0.899, 1.515, 5.544], [5.247, 1.216, 13.285], [9.45, 4.824, 7.973], [9.256, 0.728, 8.582], [8.181, 7.773, 8.071], [7.981, 8.925, 5.704], [3.525, 5.092, 12.362], [9.143, 10.308, 12.25], [8.751, 1.072, 5.427], [3.489, 9.216, 11.642], [6.356, 7.826, 10.119], [1.083, 3.072, 10.007], [1.769, 8.928, 20.631], [7.08, 9.08, 24.144], [5.457, 7.465, 19.022], [8.83, 6.496, 23.045], [5.328, 1.244, 23.042], [3.654, 4.846, 20.457], [5.328, 6.494, 23.046], [10.352, 6.092, 18.895], [7.029, 4.803, 20.4], [5.307, 0.938, 20.902], [5.276, 2.23, 19.119], [3.365, 3.455, 18.946], [1.827, 10.375, 24.513], [1.798, 3.657, 20.864], [0.083, 5.087, 22.566], [1.906, 6.223, 20.682], [0.079, 9.083, 24.145], [1.828, 6.494, 23.049], [0.076, 10.337, 22.56], [5.33, 8.921, 20.532], [1.814, 0.921, 20.995], [3.577, 10.332, 22.558], [0.079, 3.831, 24.146], [7.08, 2.357, 22.754], [1.826, 2.681, 24.57], [5.323, 6.225, 20.918], [8.801, 7.487, 19.393], [0.34, 0.852, 18.883], [8.849, 6.206, 20.974], [8.83, 7.932, 24.572], [7.185, 6.201, 18.97], [5.328, 10.373, 24.515], [7.034, 10.101, 20.392], [0.08, 7.613, 22.754], [2.168, 3.748, 16.142], [5.279, 3.643, 20.679], [8.827, 10.373, 24.519], [3.567, 9.957, 20.436], [8.83, 1.245, 23.044], [3.579, 9.08, 24.143], [0.09, 10.058, 20.406], [1.829, 7.934, 24.573], [3.49, 0.877, 18.986], [5.52, 7.879, 17.048], [7.081, 10.33, 22.559], [3.578, 7.607, 22.757], [6.798, 0.858, 18.798], [2.055, 6.106, 17.474], [0.01, 8.6, 18.776], [3.778, 4.413, 17.094], [0.078, 2.365, 22.752], [1.829, 2.164, 19.424], [8.867, 8.949, 20.784], [7.08, 7.607, 22.755], [8.826, 5.123, 24.516], [1.699, 7.455, 19.059], [8.785, 0.964, 20.776], [7.237, 8.694, 18.894], [5.329, 2.681, 24.569], [3.575, 5.08, 22.563], [0.098, 4.774, 20.448], [0.416, 3.546, 18.721], [7.076, 5.081, 22.561], [3.578, 2.358, 22.755], [5.327, 5.122, 24.519], [3.577, 3.829, 24.146], [8.83, 2.682, 24.572], [1.826, 1.246, 23.041], [8.864, 3.716, 20.5], [5.329, 7.932, 24.569], [7.079, 3.829, 24.144], [1.829, 5.124, 24.525], [4.99, 5.161, 15.656], [8.737, 2.178, 18.948], [9.66, 8.505, 15.367], [4.315, 5.732, 18.675], [4.06, 10.231, 16.577], [5.557, 7.078, 15.225], [3.484, 8.425, 18.869], [2.688, 2.117, 13.899], [8.703, 5.288, 13.378], [4.839, 2.685, 17.126], [6.912, 3.479, 18.817], [6.718, 2.872, 15.427], [5.777, 3.65, 12.57], [0.448, 4.894, 16.902], [9.565, 6.571, 15.795], [1.207, 8.805, 15.062]]}, "structure_after_r2SCAN": {"cell_angstrom": [10.5, 10.5, 30.0], "elements": "Si O Si Si Si O O O O Si O O Si O O O O O Si O O Si O O Si Si O Si O Si O O O O Si O O Si O Si O O O Si Si O Si Si Si O Si O O O Si O O O O O O O O Si O O O O O Si O O O Hf Hf Hf Hf Hf Hf O Hf O Hf O O O O O Hf Hf O O O O Hf O O O Hf O O O O O Hf O O O O Hf Hf Hf Hf O O O O O O O O Hf O Hf O O O Hf O O O O Hf O O O O Hf O Hf O O Hf O O Bi Bi O Rb Bi O Rb Rb O O Rb O Bi O O", "tags": "1111011000111011111000110010011000100100011110010011110001100100001101111212212111112121222112222111121212112122121122111121122111221122222212221111111111111111", "positions_angstrom": [[8.702, 8.685, 12.211], [9.455, 7.81, 13.3], [6.029, 7.647, 11.735], [2.312, 7.333, 9.698], [8.864, 7.868, 6.586], [10.249, 2.088, 12.08], [1.698, 6.115, 10.578], [5.533, 2.681, 6.923], [7.373, 4.471, 6.283], [2.384, 2.802, 9.139], [2.712, 9.366, 13.081], [9.307, 3.971, 10.586], [5.112, 4.902, 11.919], [10.433, 10.126, 8.814], [4.366, 10.165, 10.812], [8.794, 1.188, 10.05], [8.917, 8.172, 10.659], [3.284, 1.767, 9.952], [7.888, 7.462, 9.621], [9.747, 3.645, 5.634], [7.304, 3.575, 8.728], [9.928, 2.061, 6.015], [6.109, 6.128, 12.36], [7.084, 8.582, 12.516], [4.35, 5.27, 9.043], [6.373, 3.944, 7.434], [2.369, 8.631, 10.631], [0.784, 9.171, 7.802], [3.167, 4.187, 8.924], [2.015, 5.621, 12.098], [0.933, 4.389, 12.268], [6.188, 0.344, 5.905], [8.029, 0.079, 7.75], [1.421, 7.861, 8.488], [0.175, 3.393, 11.227], [2.064, 2.247, 7.676], [4.922, 0.519, 8.257], [6.03, 1.98, 12.236], [10.311, 8.581, 6.665], [8.949, 4.845, 6.416], [3.718, 6.763, 9.123], [1.76, 6.809, 13.124], [3.776, 7.548, 14.689], [8.529, 4.505, 9.276], [4.652, 0.912, 9.845], [1.906, 10.106, 7.119], [2.13, 1.106, 6.542], [8.931, 1.198, 11.673], [5.07, 1.144, 6.757], [5.334, 5.141, 7.775], [2.396, 8.013, 14.054], [4.482, 7.925, 11.949], [5.811, 1.74, 10.6], [7.95, 5.878, 9.84], [7.746, 10.481, 6.144], [3.649, 1.097, 5.959], [9.071, 6.394, 5.911], [5.22, 4.887, 10.323], [7.678, 1.912, 12.373], [9.815, 1.931, 7.644], [0.899, 1.515, 5.544], [5.224, 1.14, 13.266], [9.45, 4.824, 7.973], [9.256, 0.728, 8.582], [8.181, 7.773, 8.071], [7.981, 8.925, 5.704], [3.528, 5.034, 12.293], [9.164, 10.232, 12.274], [8.751, 1.072, 5.427], [3.478, 9.15, 11.671], [6.388, 7.81, 10.145], [1.053, 3.011, 9.967], [1.01, 8.15, 20.895], [6.326, 8.289, 24.392], [4.699, 6.685, 19.337], [8.076, 5.705, 23.293], [4.574, 0.454, 23.291], [2.904, 4.057, 20.722], [4.574, 5.703, 23.294], [9.607, 5.36, 19.137], [6.292, 4.024, 20.648], [4.546, 0.168, 21.129], [4.52, 1.476, 19.36], [2.615, 2.694, 19.179], [1.073, 9.584, 24.762], [1.038, 2.868, 21.108], [-0.671, 4.297, 22.814], [1.154, 5.435, 20.928], [-0.675, 8.292, 24.393], [1.074, 5.704, 23.298], [-0.678, 9.546, 22.809], [4.572, 8.15, 20.82], [1.069, 0.142, 21.227], [2.823, 9.541, 22.807], [-0.675, 3.04, 24.395], [6.326, 1.567, 23.003], [1.072, 1.89, 24.818], [4.583, 5.444, 21.155], [8.047, 6.736, 19.667], [-0.436, 0.123, 19.152], [8.097, 5.417, 21.208], [8.076, 7.141, 24.82], [6.451, 5.423, 19.208], [4.574, 9.582, 24.763], [6.267, 9.338, 20.647], [-0.674, 6.822, 23.003], [1.397, 3.065, 16.385], [4.531, 2.863, 20.925], [8.073, 9.583, 24.767], [2.812, 9.202, 20.697], [8.076, 0.454, 23.292], [2.825, 8.29, 24.391], [-0.667, 9.296, 20.667], [1.075, 7.144, 24.821], [2.734, 0.116, 19.221], [4.716, 7.023, 17.317], [6.327, 9.54, 22.807], [2.824, 6.816, 23.005], [6.027, 0.088, 19.023], [1.351, 5.356, 17.761], [-0.736, 7.862, 19.029], [3.023, 3.705, 17.362], [-0.676, 1.574, 23.0], [1.082, 1.405, 19.665], [8.111, 8.182, 21.042], [6.326, 6.816, 23.004], [8.072, 4.332, 24.764], [0.951, 6.714, 19.355], [8.017, 0.194, 20.996], [6.462, 7.92, 19.156], [4.575, 1.89, 24.817], [2.821, 4.289, 22.811], [-0.646, 4.01, 20.692], [-0.303, 2.824, 18.916], [6.322, 4.29, 22.809], [2.824, 1.567, 23.004], [4.573, 4.331, 24.767], [2.823, 3.038, 24.394], [8.076, 1.891, 24.82], [1.072, 0.456, 23.289], [8.134, 2.928, 20.714], [4.575, 7.141, 24.818], [6.325, 3.038, 24.392], [1.075, 4.333, 24.774], [4.141, 4.439, 15.814], [8.001, 1.399, 19.177], [9.755, 8.088, 15.45], [3.582, 4.952, 18.941], [3.566, 9.476, 16.919], [5.164, 6.203, 15.583], [2.744, 7.668, 19.138], [2.672, 1.843, 14.234], [8.609, 5.031, 13.408], [4.09, 1.966, 17.317], [6.163, 2.711, 19.048], [6.208, 2.277, 15.882], [5.776, 3.598, 12.545], [-0.264, 4.213, 17.142], [9.611, 6.127, 15.672], [1.313, 8.485, 15.142]]}, "run_times": ["melt and quench of 2 cells with the learned potential PET-MAD, 64 runs (160 atoms): 1,852 to 6,949 s each on 4 vCPUs (AMD EPYC, Intel Xeon).", "r²SCAN relaxation, 125 runs (160 atoms): 99 to 931 s each on 16 vCPUs (AMD EPYC, Intel Xeon).", "HSE06 single point, 3 runs (160 atoms): 389 to 431 s each on 16 vCPUs (AMD EPYC)."]}